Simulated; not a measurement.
{"formula": "AuNb2S6", "space_group": "C2/m", "property": "plasma frequency and Fermi velocity", "method": {"name": "r²SCAN+rVV10", "program": "The DFT code and BoltzTraP2 26.3.1", "known_error": "In our tests on 28 metals, its plasma frequencies missed the measured ones by 13% in the median and were mostly too high, most of all in the magnets Fe and FeSn, at 1.7 and 2.6 times the measured."}, "notes": ["BoltzTraP2 interpolated the bands from 908 irreducible k-points. The sums over the Fermi surface are at 300 K, without spin–orbit coupling. The plasma frequency is Drude's, unscreened. All electrons are taken to have one mean free path λ, which isn't calculated. Correlations that make electrons heavier are left out."], "values": {"plasma_frequency_eV": 2.12, "rms_fermi_velocity_1e5_m_per_s": 3.92, "resistivity_times_mean_free_path_1e-16_ohm_m2": 48.1, "lowest_plasma_frequency_eV": 0.55, "highest_plasma_frequency_eV": 3.44, "resistivity_times_mean_free_path_along_best_axis_1e-16_ohm_m2": 18.9, "resistivity_times_mean_free_path_along_worst_axis_1e-16_ohm_m2": 505}, "structure": {"cell": {"a": 11.951, "b": 3.3, "c": 10.032, "beta": 115.56}, "sites": [["Au", "2a", 0, 0, 0], ["Nb", "4i", 0.3144, 0, 0.705], ["S", "4i", 0.0138, 0, 0.2448], ["S", "4i", 0.2215, 0, 0.1315], ["S", "4i", 0.3405, 0, 0.4585]], "relaxed_in": "r²SCAN+rVV10", "starting_structure": "a calculated one from the Alexandria database"}, "ground_state": {"method": "r²SCAN+rVV10", "program": "dft", "energy_above_hull_meV_per_atom": 38, "magnetic_order": "none"}, "notes_on_the_results": {"notes": ["The plasma frequency is 3.44 eV along b, 1.15 at 14° from [101] and 0.55 at 3° from [10−1], with a root mean square of 2.12. On their own k-mesh, these sums have 0.22 states per eV and atom at the Fermi level.", "The resistivity times λ is 18.9 × 10⁻¹⁶ Ω m² along b, 135 at 5° from [101] and 505 at 6° from [10−1], with a harmonic mean of 48.1."]}, "run_times": {"this_property": ["r²SCAN+rVV10 single point with band energies, 5 runs (9 atoms, 288 k-points): from 5 s (bands at 125 k-points) to 22 s (bands at 908 k-points) on 16 vCPUs (AMD EPYC), summing to 58 s.", "BoltzTraP2, band interpolation and Boltzmann transport, 3 runs (9 atoms, 3 bands): from 2 s (125 irreducible k-points) to 6 s (908 irreducible k-points) on 4 vCPUs (AMD EPYC), summing to 11 s.", "Together these used 16 vCPU-minutes."]}}